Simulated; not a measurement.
{"formula": "TaNi2Te3", "space_group": "P2_1/m", "property": "optical response and colour of a metal", "method": {"name": "r²SCAN+rVV10", "program": "dft", "known_error": "In our tests on 21 metals, its reflectance near 633 nm missed the measured one by 4 percentage points in the median, but by 19 to 28 in copper, TiN and AuAl₂, and in an earlier test by 38 in VN."}, "notes": ["The spectrum is that of independent particles, without local fields or spin–orbit coupling. The free electrons' damping isn't calculated, but taken as 0.1 eV. The transitions between bands are smeared by 0.1 eV, and their lifetimes, which would smooth peaks and dips, are left out.", "A reflectance is a flat surface's at normal incidence, and the colour is that of its mirror reflection in daylight. They and ε are means over polarisations. The film is free-standing and has that mean ε, and the sunlight is AM1.5G. The sphere is far smaller than the wavelength, and a value for a range is a mean over photon energy.", "Local fields would change ε most for light polarised perpendicular to its layers.", "The lowest plasmon is taken as the first energy at which ε₁ rises through zero with an ε₂ under 2, or under 5 if that zero is sharp. The strongest peak of energy loss can lie far higher. Over 8 eV ε₁ often grazes zero, so the plasmon can be many eV wide, and another zero could have counted. Its energy hasn't been tested against measurement."], "structure": {"cell": {"a": 7.618, "b": 3.699, "c": 10.232, "beta": 108.59}, "sites": [["Ni", "2e", 0.0393, 0.25, 0.4325], ["Ni", "2e", 0.5965, 0.25, 0.0918], ["Ta", "2e", 0.2092, 0.25, 0.6995], ["Te", "2e", 0.5779, 0.25, 0.8385], ["Te", "2e", 0.7222, 0.25, 0.4964], ["Te", "2e", 0.948, 0.25, 0.1682]], "relaxed_in": "r²SCAN+rVV10", "starting_structure": "a calculated one from the Materials Project"}, "values": {"unscreened_plasma_energy_of_free_electrons_eV": 1.95, "least_unscreened_plasma_energy_over_polarisations_eV": 0.64, "polarisation_of_plasmon_and_onset": "in the direction in which the crystal conducts best", "lowest_plasmon_eV": 17.77, "interband_onset_eV": null, "reflectance_percent": {"450 nm": 44, "550 nm": 41, "633 nm": 43, "650 nm": 43}, "permittivity_at_633_nm": {"ε1": 9.1, "ε2": 15}, "interband_ε2": {"0.5 eV": 23, "0.75 eV": 12, "1 eV": 9.4, "1.25 eV": 9.3, "1.5 eV": 10, "2 eV": 14, "3 eV": 12, "5 eV": 9.6}, "colour_CIELAB": {"L*": 71, "a*": 2, "b*": -2, "C*": 3}, "sunlight_absorbed_by_an_opaque_piece_percent": 58, "daylight_through_a_10_nm_film_percent": 32, "width_of_hyperbolic_range_eV": 0.04, "absorption_of_a_small_sphere_in_water_um2_per_um3": {"400 to 700 nm": 12, "700 to 1350 nm": 4.5}, "mean_interband_ε2_from_800_to_2500_nm": 11}, "ground_state": {"method": "r²SCAN+rVV10", "program": "dft", "energy_above_hull_meV_per_atom": 2, "magnetic_order": "none"}, "notes_on_the_results": {"notes": ["The DFT code found the electrons' ground state again for the spectrum, with its own PAW datasets, at the structure that an earlier build had relaxed. The spectrum's ε₁ includes, at each photon energy, the part from the empty bands above those that are summed, and from the atoms' cores where their datasets allow that.", "The free electrons' plasma energy is 1.95 eV (3.1 along b, 1.3 at 51° from c and 0.6 at 33° from a). The plasmon is given for light polarised in the direction in which the crystal conducts best. That polarisation's ε₁ first rises through zero at 0.89 eV, but with an ε₂ of 15 that is too damped to count as a plasmon. The lowest zero that is sharp, or has little loss, is the plasmon at 17.77 eV.", "Up to 8 eV, the mean ε₂ of the transitions between bands has local peaks of 15 at 1.9 eV and 9.9 at 5.1 eV. For light polarised in the direction in which the crystal conducts best, the ε₂ of the transitions between bands is already over 1 at 0.3 eV, the lowest energy that is looked at, so no onset is given. A clear window, in which it stays under 1 just above the plasmon, is looked for only where the plasmon lies under 5 eV.", "At 633 nm, by axis, ε is 3.9 + 18i along b, 9.2 + 6.6i at 34° from a and 14 + 19i at 52° from c. Depending on the polarisation, the reflectance runs from 31 to 49%, a contrast of 18 points.", "The absorption of a small sphere of it in water has no strong, clear peak between 0.5 and 5 eV, but rises to 40 μm² per μm³ by 5 eV. The sphere's plasmon needs ε₁ near −3.5 and a small ε₂.", "From 2.68 eV to 4.15 eV, ε₁ is negative for one polarisation and positive for another, and that is the widest of several such stretches. But to count as hyperbolic it has to be larger in size than ε₂ in both, and no such range is 0.05 eV wide. Within that stretch it comes nearest at 3.08 eV, where ε is −2.9 + 12i at 43° from c and 8.3 + 8.2i at 24° from a."]}, "run_times": {"this_property": ["r²SCAN+rVV10 single point with independent-particle optics (12 atoms, 240 k-points, 108 empty bands, k·p interpolation between 120 of the k-points): 63 s on 16 vCPUs (Intel Xeon)."]}}